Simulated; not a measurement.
{"step": "MoCp(CO)2(NO)* + O* → MoCp(CO)(NO)* + CO2*", "abbreviations": {"Cp": "cyclopentadienyl, C5H5"}, "face": "Mo(111)", "about": "Part of a network of reactions for the thermal atomic layer deposition of Mo on itself. The slab was cut from the crystal at rev-vdW-DF2's lattice (a = 3.149 Å), and is 9.7 Å thick, with its lowest 50% of atoms held. In rev-vdW-DF2 its surface energy is 8% above that of the lowest face that was tried, (110). In rev-vdW-DF2's tests of this slab with Cl, CO and an adatom, a finer k-mesh than the energies' moved an energy of adsorption by up to 0.03 eV (1.5%), a wider cell (where the site was the same) by 0.010 eV (0.6%), and more held layers by 0.06 eV (3.7%), where the percentages are of those energies' mean size.", "method": "Plane-wave PAW DFT in our DFT code. rev-vdW-DF2 made the structures and vibrations, from starts that learned potentials proposed, and r²SCAN+rVV10, optB88-vdW and RPBE are single points on those structures. optB88-vdW is close kin to rev-vdW-DF2, so their agreement shows little, and RPBE has no dispersion, so it binds large fragments too weakly. A star marks what is adsorbed. Each fragment is alone in its cell on a clean face, where a film that grows is crowded and rough. Energies are electronic, with no zero-point energy unless they say so. The slab is Mo108, with its lowest 54 atoms held, in a cell of 1.55 nm² by 27.5 Å, with a dipole correction. Its k-mesh is 2×2 shifted for structures and 2×2 shifted for energies, which are extrapolated from a Gaussian smearing of 0.2 eV. Each energy had a search for lower electronic states. rev-vdW-DF2's also tested for a magnet, and the other methods have spin only where it found one. Wavenumbers are with the slab held still, so by the reduced mass the stretch of a bond to one of its atoms is too low, by up to about half where that atom is much the lighter. Reactants and products are each at their lowest found, and apart, from runs that aren't among those timed here. For a metal complex that any cycle doses, a whole silane, H2, O2, O3 and N2O, that is only among the forms in which it lands from the gas. Atoms count as bonded within 1.22 times the sum of their covalent radii plus 0.1 Å, and hollows of different stacking aren't told apart.", "search": "The learned potential PET-MAD began 36 scans and 80 guesses with the bonds half made, and refined the lowest. Another learned potential climbed from 32 copies of the lowest tops. DFT tried 1 of the lowest paths, and a lower one may exist. Moves between sites and conformers are taken to be faster than the step. One calculator jumped between all these structures, which is the likely cause of any warning on its trajectory's energy.", "known_errors": ["Against 15 barriers of small molecules on Ru, Rh, Ir and NiAl, derived from measurements (three are those of functionals that match molecular beams, one of them RPBE), the mean absolute error was 0.41 eV (46% of the mean size) in rev-vdW-DF2, 0.50 (55%) in r²SCAN+rVV10, 0.35 (39%) in optB88-vdW and 0.16 (18%) in RPBE. On average rev-vdW-DF2 put the 7 from the gas 0.56 eV (77%) too low, the 5 splittings on the surface 0.29 eV (31%) too low and the 3 recombinations 0.28 eV (22%) too high. In rev-vdW-DF2, 29 differences between them of over 0.2 eV (0.87 on average) were 58% off, and 86% had the right sign. So rev-vdW-DF2 missed our pass mark (0.2 eV and 25%, with differences under 50% off and 85% right in sign). RPBE met it. Trends between faces are barely tested. No measured case had a halogen, a precursor or a large ligand, or was on Mo or a silicide.", "In all 26 whole reactions that were checked against tabulated enthalpies (of metal halides, carbonyls and RuO₄), all four methods put the way from the gaseous precursor to the film too far uphill, by a mean 1.6 to 1.9 eV a molecule (47% to 57% of the mean size). Their spread doesn't show this error, and how it's shared among the steps is unknown.", "A random 162 steps were searched again on PET-MAD alone, about three times as hard and from another seed. In rev-vdW-DF2 its top was over 0.1 eV lower (about 14% of a typical barrier) in 24, and that much higher in 11. Only 10 of the lower ones were converged saddles that lead to the products, and those were at most 0.5 eV lower.", "As a test of the program alone, VASP made r²SCAN+rVV10 single points on the same structures for 1099 steps of smaller fragments without spin. Its barriers differed from our DFT code's by a mean 0.004 eV (0.6% of their mean size), and by at most 0.03."], "outcome": "On the lowest proposed path DFT couldn't converge this step's saddle, so the barrier is only an estimate, which may be too high or too low. The top is no stationary point: DFT relaxed it with its reacting coordinates held where PET-MAD's path was highest, and with springs on any other bond within the adsorbate that was about to part. Its distances from the slab were held too, as a first relaxation slid away from that point or was otherwise unsound. ", "reaction_energy_eV": {"rev-vdW-DF2": 0.29, "r²SCAN+rVV10": 0.37, "optB88-vdW": 0.26, "RPBE": -0.34, "range": "0.71 eV, 225% of their mean size (0.11 eV without RPBE)", "signs": "differ, but only by RPBE's"}, "in_rev-vdW-DF2": {"apart": {"MoCp(CO)2(NO)*": "Mo to 6 Mo; C to 1 Mo (×6); O to 1 Mo; C to 2 Mo; O to 2 Mo (×2); N to 2 Mo", "O*": "O to 4 Mo", "MoCp(CO)(NO)*": "Mo to 4 Mo; C to 3 Mo; O to 2 Mo; N to 2 Mo; O to 1 Mo", "CO2*": "O to 1 Mo (×2); C to 3 Mo"}, "at_the_top": {"bonds_to_the_slab_Å": {"Mo1–Mo(s)": [2.46, 2.73, 2.76, 2.79, 2.83, 2.91, 3.23], "C2–Mo(s)": [2.55], "C6–Mo(s)": [2.38, 2.46], "C8–Mo(s)": [2.21, 2.31], "H9–Mo(s)": [2.1], "C10–Mo(s)": [2.42], "C12–Mo(s)": [2.27, 2.39, 2.44], "O13–Mo(s)": [2.08], "C14–Mo(s)": [2.0, 2.18], "O15–Mo(s)": [2.23], "N16–Mo(s)": [2.03, 2.06], "O17–Mo(s)": [2.12], "O18–Mo(s)": [2.12]}, "own_bonds_Å": {"Mo1–C4": 2.23, "C2–C4": 1.44, "Mo1–C6": 2.38, "C4–C6": 1.49, "C6–C8": 1.51, "C2–C10": 1.4, "C8–C10": 1.48, "C12–O13": 1.31, "Mo1–C14": 2.17, "C14–O15": 1.34, "Mo1–N16": 2.16, "N16–O17": 1.34, "C12–O18": 1.31}, "bader_charge_e": -4.0, "bader_charges_e": {"Mo1": 0.71, "C2": -0.08, "C4": -0.19, "C6": -0.34, "C8": -0.34, "C10": -0.17, "C12": 0.9, "O13": -1.1, "C14": -0.16, "O15": -1.09, "N16": -0.6, "O17": -0.59, "O18": -1.13}, "work_function_eV": {"clean": 4.27, "with_it": 4.41}, "d_band_centre_of_the_bonded_atoms_when_clean_eV": -0.16, "largest_move_of_a_slab_atom_Å": 0.66, "structure_Å": "Mo1 0.00 0.00 0.82; C2 1.25 1.94 2.82; H3 2.04 1.62 3.49; C4 -0.01 1.25 2.66; H5 -0.43 0.58 3.41; C6 -0.86 2.02 1.71; H7 -1.95 2.16 1.99; C8 -0.11 3.31 1.45; H9 -0.69 4.20 1.85; C10 1.24 3.10 2.03; H11 1.97 3.90 2.13; C12 1.08 -4.57 1.03; O13 1.46 -5.58 1.78; C14 -1.51 -1.50 1.20; O15 -2.82 -1.32 1.42; N16 2.09 -0.45 1.15; O17 2.97 0.14 1.96; O18 1.50 -3.37 1.30; Mo(s) -0.16 -0.15 -1.63; Mo(s) -2.44 -1.39 -0.77; Mo(s) 2.08 -1.47 -0.61; Mo(s) -0.24 2.39 -0.56; Mo(s) 2.25 1.51 0.52; Mo(s) -0.24 -2.73 0.28; Mo(s) -2.53 1.08 0.16; Mo(s) -0.22 5.12 0.02; Mo(s) -0.22 -5.29 -0.68; Mo(s) 2.10 -6.58 0.08"}}, "notes": ["Whatever has over nine atoms other than H is in a wider cell than the rest. Each energy is taken against its own cell's clean slab."], "doubts": ["Some of these results are doubtful; see the notes after them."], "notes_on_the_results": {"doubts": ["MoCp(CO)2(NO)* has a ring that lies on the slab, and holds its Mo by only one carbon, so it's well on the way to splitting."]}, "run_times": ["a search for a fragment's poses with the learned potential PET-MAD (125 atoms): 3,898 s on 16 vCPUs (Intel Xeon).", "a search for a step's saddles with the learned potential PET-MAD (126 atoms): 4,761 s on 16 vCPUs (AMD EPYC).", "rev-vdW-DF2 search for a saddle and its ends in our DFT code, with the learned potential PET-MAD choosing the steps (126 atoms): 15,256 s on 16 vCPUs (AMD EPYC).", "rev-vdW-DF2 relaxation of a slab in our DFT code (108 atoms): 110 s on 16 vCPUs (AMD EPYC).", "rev-vdW-DF2 single point on a slab in our DFT code, with a search for lower electronic states, 3 runs (108 to 126 atoms): 54 to 2,159 s each on 16 vCPUs (AMD EPYC, Intel Xeon).", "r²SCAN+rVV10 single point on a slab in our DFT code, with a search for lower electronic states, 2 runs (108 to 126 atoms): 330 to 670 s each on 16 vCPUs (Intel Xeon).", "optB88-vdW single point on a slab in our DFT code, with a search for lower electronic states, 2 runs (108 to 126 atoms): 64 to 95 s each on 16 vCPUs (AMD EPYC).", "RPBE single point on a slab in our DFT code, with a search for lower electronic states, 2 runs (108 to 126 atoms): 70 to 77 s each on 16 vCPUs (AMD EPYC).", "searches for saddles and their ends with a learned potential, and not DFT (126 atoms): 37 s on one shared H100.", "rev-vdW-DF2 relaxation of a held top in our DFT code, with the learned potential PET-MAD choosing the steps (126 atoms): 434 s on 16 vCPUs (AMD EPYC).", "rev-vdW-DF2 force constants of an adsorbate by finite differences in our DFT code, 3 runs (126 atoms): 1,773 to 6,064 s each on 16 vCPUs (AMD EPYC, Intel Xeon)."]}